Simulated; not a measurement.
{"material": "amorphous Al₅₆Si₃₀La₁₄ oxide", "nominal_atomic_percent": {"Al": 21.13, "La": 5.28, "O": 62.26, "Si": 11.32}, "how_its_cells_were_made": "The learned potential PET-MAD-S 1.6 cooled 6 melts of about 98 atoms (starting temperature 3600 to 4200 K) at 79 to 92 K/ps, with its pressure corrected to DFT's, to 45% of their starting temperature, and then to 300 K in a few ps. VASP, in r²SCAN+rVV10 without spin, then relaxed each glass's atoms and volume at 0 K. Springs kept the hot anions from pairing. So fast a quench leaves more disorder than a real glass has, and the composition may really crystallise or unmix.", "cell": "Number 2 of 6. One cell's values scatter about the glass's.", "atoms_in_the_cell": {"Al": 21, "La": 5, "O": 61, "Si": 11}, "structure": {"method": "A learned potential's quench, last relaxed in r²SCAN+rVV10 by our DFT code.", "cubic_cell_side_angstrom": 10.727, "positions_angstrom": {"Al": [[9.06, 8.85, 8.28], [2.35, 3.51, 0.43], [10.01, 10.6, 0.17], [1.22, 3.58, 5.76], [2.71, 9.73, 4.46], [7.07, 4.94, 0.28], [8.91, 4.85, 5.88], [9.63, 3.14, 10.66], [2.08, 1.02, 6.54], [8.95, 1.93, 2.27], [10.59, 10.18, 2.98], [1.99, 10.47, 9.47], [1.17, 7.55, 3.9], [3.65, 7.97, 8.76], [6.89, 1.77, 0.23], [1.07, 2.61, 8.9], [2.73, 5.09, 3.94], [4.64, 7.26, 3.17], [6.37, 9.49, 9.35], [9.94, 1.08, 5.18], [0.03, 5.36, 8.08]], "La": [[9.9, 5.37, 2.9], [3.19, 9.73, 1.36], [7.17, 9.17, 1.64], [5.62, 9.64, 6.15], [5.91, 5.88, 7.7]], "O": [[9.5, 3.52, 1.81], [8.46, 6.04, 0.92], [2.99, 10.35, 6.05], [3.08, 2.48, 6.35], [5.28, 2.36, 10.64], [1.25, 6.54, 7.77], [8.0, 8.5, 4.9], [4.9, 9.17, 8.42], [1.38, 9.17, 3.16], [2.2, 5.24, 5.67], [4.73, 2.13, 3.36], [10.02, 5.15, 9.74], [6.93, 0.15, 10.31], [4.26, 5.75, 3.82], [10.36, 4.25, 5.03], [7.75, 3.34, 10.66], [6.05, 7.22, 5.77], [10.1, 9.99, 4.68], [1.56, 0.95, 8.24], [7.39, 9.19, 7.91], [3.52, 0.37, 10.18], [9.23, 1.38, 0.6], [4.8, 4.04, 7.55], [1.97, 7.85, 5.4], [7.69, 1.57, 7.74], [9.83, 0.5, 6.85], [5.53, 5.27, 0.89], [9.92, 8.47, 6.84], [4.05, 7.4, 1.48], [9.34, 7.77, 9.63], [6.32, 0.02, 4.2], [0.82, 1.81, 5.57], [8.37, 1.93, 5.12], [6.46, 8.31, 10.62], [4.28, 6.59, 9.67], [9.34, 5.79, 7.21], [2.9, 2.85, 9.57], [2.74, 2.32, 1.61], [2.64, 0.57, 3.5], [7.44, 5.77, 9.46], [5.78, 2.04, 6.03], [4.64, 1.45, 8.17], [9.92, 2.26, 8.97], [8.08, 5.8, 4.56], [5.21, 10.68, 1.87], [1.0, 10.63, 0.18], [7.14, 1.61, 2.15], [9.61, 9.64, 1.63], [9.44, 10.42, 9.18], [2.35, 3.36, 3.95], [1.47, 6.05, 3.12], [6.43, 7.39, 3.17], [0.85, 3.81, 7.59], [10.21, 7.49, 4.27], [7.52, 3.96, 6.51], [10.13, 1.15, 3.27], [2.36, 8.8, 9.51], [0.71, 3.21, 10.58], [3.68, 7.13, 7.17], [2.9, 5.11, 0.72], [4.02, 8.79, 3.81]], "Si": [[4.56, 2.59, 6.99], [3.09, 2.1, 3.15], [2.26, 6.68, 6.54], [7.36, 2.36, 6.32], [4.19, 6.06, 0.48], [9.18, 1.04, 8.18], [7.13, 7.12, 4.61], [8.89, 6.3, 10.04], [4.15, 1.77, 9.69], [5.8, 0.96, 3.01], [9.57, 8.58, 5.31]]}}, "density": {"method": "The volume that VASP's r²SCAN+rVV10 gave after the learned potential's quench.", "known_error": "It was 4% from the measured density (root mean square) in 45 oxide glasses and dense films.", "g_per_cm3": 3.43}, "thermal_conductivity": {"method": "Calculated by the harmonic theory of Allen and Feldman, in r²SCAN+rVV10 without spin, by our plane-wave PAW DFT code. That relaxed the cell's atoms again at its volume, to 0.003 eV/Å, and found its force constants by perturbation theory, at 500 eV and Γ. They were interpolated to 4×4×4 wavevectors, with the long-ranged forces of the Born charges. A mode's diffusivity sums its couplings to the others by the heat flux, and we gave that sum's delta function a Gaussian's standard deviation of 1.4 meV, which is four spacings of the lower half of the modes. The modes have Bose–Einstein statistics, and the structure is frozen at every temperature. Anharmonicity, the long free paths of sound waves, any electrons' heat and a film's interfaces are left out.", "known_error": "It usually reads low, and it failed its check on films. For about 55 bulk oxide glasses at room temperature, it gave a median 0.8 of the measured value, and 0.65 to 1.1 for eight in ten. About a quarter of those were measured as diffusivities, which we multiplied by our own heat capacities. For 19 oxide and nitride films the median was 0.8 too, but that range was 0.5 to 1.6, and it predicted the changes between one laboratory's films no better than assuming none. In–Zn and In–Ga–Zn oxides read 0.45 to 0.75, and no oxide of Hf or Zr could be checked. Other temperatures are nearly unchecked, and the cold values can be much lower still, as Si₃N₄'s was at 100 K.", "at_300_k_w_per_m_k": 0.959, "along_x_y_and_z_at_300_k_w_per_m_k": [1.02, 0.974, 0.88], "by_temperature_w_per_m_k": {"100 K": 0.427, "150 K": 0.626, "200 K": 0.772, "250 K": 0.879, "300 K": 0.959, "400 K": 1.06, "500 K": 1.13, "600 K": 1.17}}, "dielectric_response": {"method": "Perturbation theory in r²SCAN+rVV10 by our DFT code, on a shifted 2×2×2 mesh, with the ions' part from the harmonic modes at Γ. One soft mode can dominate that part in a cell.", "known_error": "These weren't themselves checked against measurements. In 356 oxide cells both constants were a median 2% above those of a method in VASP, whose static constant erred by about 25% against measured oxides. That one was 1.6 to 1.8 times too high for five of nine films with much La or Zr, and only 0.4 to 0.6 of the four highest measured constants, those of Nb₂O₅, SrTa₂O₆, LaLuO₃ and a bismuth borate.", "electronic_dielectric_constant": 2.81, "static_dielectric_constant": 9.69, "mean_born_charges_e": {"Al": 2.72, "La": 3.91, "O": -1.84, "Si": 3.22}}, "run_times": ["r²SCAN+rVV10 relaxation, perturbation theory with a field and Allen–Feldman sums in our DFT code (98 atoms): 450 s on 16 vCPUs (AMD EPYC)."]}